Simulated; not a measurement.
{"material": "amorphous SiO₂/largely crystalline HfO₂ with an oxide layer of 75% V and 25% Zr", "family": "dipole layers between amorphous silica and largely crystalline hafnia", "design": {"dopant": "Zr", "codopant": "V", "share": 75}, "added_cations_1e14_per_cm2": {"V": 5.44, "Zr": 1.81}, "method": "Learned potentials made this structure. NEP89 quenched the two films, and PET-MAD relaxed them, and then, with every mass set to 25 u, melted the middle of the stack at 5000 K, held it at 3200 K for 4.5 ps, cooled it to 1400 K in 9 ps and then to 100 K, and relaxed it. r²SCAN at 500 eV (PAW, Γ point, dipole correction) then relaxed it for up to 12 steps, towards 0.12 eV/Å. Atoms tagged 0 stayed where the potentials put them, and those tagged 2 moved as one body. The undoped stacks' and crystalline oxides' values were calculated beforehand in the DFT code, with the same PAW files. A threshold shift is the vacuum step of a blank, which is the same stack with a layer of HfO₂, less this stack's.", "check_against_measurements": "This method missed its check: for six elements, differences between mean shifts were 0.32 V off, where 0.25 was allowed and predicting no change gives 0.44. That supports a large change's direction, and not its size. The other quantities are unchecked. No measured shift was compared for V. No measured shift was compared for Zr.", "limits": "There is no silicon channel, gate metal or fixed charge, and the layer was put at the interface by hand. The potentials have no explicit long-range electrostatics. PET-MAD's energies favour large dipoles more than r²SCAN's do, so it probably exaggerates differences between layers. The slab's free faces can set its gap. The melt's height is fixed by an assumed volume for each oxide, which the added thickness mostly repeats.", "note": "This is one small glass. Its step scatters from glass to glass by 0.6 to 1.2 V, depending on the layer, so only the mean of many is a prediction. A state's shares are as the DFT code divides it among the atoms, and another division would give other shares.", "zero_of_the_shifts": "The blank only adds HfO₂ to HfO₂, which should shift nothing, yet its vacuum step lies 0.26 ± 0.05 V from that of the stack with no layer, for an unknown cause. So the zero of these shifts is unsure by about that much, and those from the blank were mostly more negative than the measured ones. This layer's mean shift is negative from the blank and positive from the stack with no layer, so the calculation doesn't show which way it moves a threshold.", "threshold_shift_of_all_cells_V": {"mean": -0.141, "standard_error": 0.065, "cells": 125, "mean_from_the_stack_with_no_layer": 0.126}, "r2SCAN": {"vacuum_step_hafnia_less_silica_eV": -1.884, "slab_gap_eV": 1.881, "highest_filled_state_shares": {"O": 0.94, "Si": 0.0, "Hf": 0.05, "V": 0.0, "Zr": 0.01}, "lowest_empty_state_shares": {"O": 0.25, "Si": 0.0, "Hf": 0.03, "V": 0.72, "Zr": 0.01}, "threshold_shift_V": 0.24, "largest_force_left_eV_per_angstrom": 0.087, "dopants": {"V": {"effective_coordination_number": 3.88, "oxygen_bond_angstrom": 1.711, "share_of_its_oxygens_on_Si": 0.1, "share_of_its_oxygens_on_Hf": 0.52}, "Zr": {"effective_coordination_number": 4.71, "oxygen_bond_angstrom": 2.054, "share_of_its_oxygens_on_Si": 0.2, "share_of_its_oxygens_on_Hf": 0.4}}, "Si_O_Si_bridges": 46, "oxygens_on_one_Si": 4, "O_O_bonds": 0}, "structure_from_the_learned_potentials": {"cell_angstrom": [10.5, 10.5, 30.0], "elements": "O Si Si O O Si Si O O Si O O Si O O O O O Si O O O O O O O O O Si O O Si O O O Si Si O O O Si O O O Si O O Si O O Si Si Si O Si O O O O Si O O Si Si Si O Si Si O O O O O O Hf O Hf Hf O O O O Hf Hf O Hf O O O O O O Hf Hf O O Hf Hf O O Hf O O Hf Hf O O O O Hf Hf O O Hf O O Hf O O O O O Hf O O Hf O Hf O Hf O O O O Hf O O O Hf O O O O Hf O O O V O V O Zr O V O V O O Zr V O O O V O O O O O O O", "tags": "011101000001011010001111010101010000000011110111101000111001010111011001112211222121221112221211221122122221111211211122121212111222221211221121111111111111111111111111111", "positions_angstrom": [[0.079, 10.281, 7.755], [6.577, 3.9, 13.292], [7.042, 5.745, 10.961], [1.103, 3.583, 9.874], [1.404, 2.57, 7.551], [6.93, 3.369, 9.222], [5.028, 10.358, 7.119], [2.867, 2.865, 5.441], [10.083, 4.404, 7.775], [9.795, 4.608, 6.163], [2.537, 8.238, 8.523], [8.36, 2.913, 9.906], [1.362, 2.436, 5.93], [9.159, 9.02, 11.906], [4.725, 0.604, 11.142], [9.0, 10.304, 5.596], [8.019, 7.016, 10.714], [5.268, 10.115, 8.698], [1.043, 3.939, 8.351], [8.203, 4.44, 5.812], [8.678, 9.172, 9.311], [5.663, 6.388, 11.511], [0.178, 2.544, 11.861], [0.715, 8.823, 10.294], [4.459, 1.349, 6.816], [1.13, 9.749, 12.702], [0.972, 0.906, 5.539], [4.397, 8.425, 10.446], [0.024, 10.211, 6.118], [1.593, 4.695, 12.186], [4.045, 9.175, 6.586], [4.712, 2.247, 11.262], [6.815, 3.069, 7.595], [0.403, 8.743, 5.596], [2.076, 5.134, 7.956], [9.358, 0.05, 8.807], [3.682, 5.298, 8.178], [0.218, 3.483, 5.403], [10.279, 6.094, 5.713], [7.656, 1.917, 5.476], [4.28, 6.857, 10.853], [0.53, 7.205, 12.434], [7.457, 4.672, 12.114], [3.076, 2.625, 11.336], [0.621, 7.326, 6.336], [3.966, 5.684, 9.737], [5.4, 2.993, 12.552], [5.256, 9.8, 10.299], [6.705, 9.42, 10.927], [2.228, 7.192, 6.126], [0.24, 8.702, 11.851], [4.264, 2.882, 6.287], [7.805, 0.562, 6.341], [8.265, 0.832, 7.886], [9.324, 2.071, 10.935], [5.608, 2.715, 9.958], [6.879, 4.973, 9.535], [6.435, 10.212, 6.337], [4.238, 3.925, 7.544], [1.606, 6.234, 11.711], [4.31, 6.599, 7.425], [1.26, 6.37, 10.116], [3.308, 7.849, 7.135], [1.58, 3.297, 11.374], [1.153, 7.714, 9.195], [9.952, 0.916, 10.004], [7.058, 3.302, 6.024], [8.099, 8.641, 10.731], [3.099, 6.805, 11.951], [5.545, 3.432, 5.408], [0.199, 7.421, 7.921], [8.432, 1.564, 12.141], [9.686, 7.328, 21.009], [1.618, 6.971, 20.24], [4.164, 3.756, 23.071], [0.282, 3.759, 24.546], [6.072, 8.863, 20.466], [3.334, 7.482, 19.295], [5.58, 5.511, 22.588], [3.05, 5.506, 22.783], [2.724, 0.255, 24.594], [7.618, 8.896, 19.036], [6.828, 2.006, 24.172], [0.2, 5.575, 20.483], [8.301, 5.507, 22.784], [6.829, 9.005, 24.172], [0.202, 5.631, 16.85], [0.065, 8.536, 18.491], [6.427, 6.755, 16.785], [7.973, 7.255, 24.596], [5.533, 3.759, 24.544], [5.577, 2.009, 22.586], [5.664, 2.088, 20.411], [1.579, 9.004, 24.173], [4.737, 8.939, 19.016], [9.607, 3.804, 20.952], [1.579, 5.505, 24.174], [4.165, 7.257, 23.073], [9.252, 5.644, 19.074], [1.946, 1.271, 19.617], [1.578, 2.006, 24.172], [0.283, 0.259, 24.545], [3.958, 5.528, 19.058], [9.416, 3.756, 23.072], [9.415, 7.258, 23.072], [0.282, 7.261, 24.548], [0.328, 2.01, 22.588], [9.568, 2.05, 19.12], [9.894, 0.133, 20.745], [7.77, 6.904, 18.419], [5.59, 5.336, 20.422], [3.051, 9.005, 22.784], [4.336, 7.133, 15.103], [8.205, 3.726, 19.162], [7.974, 0.255, 24.594], [8.445, 0.137, 17.209], [7.75, 9.452, 15.847], [4.359, 3.716, 20.977], [2.723, 7.253, 24.596], [3.05, 2.008, 22.783], [2.354, 9.341, 19.876], [8.3, 9.007, 22.784], [0.31, 7.629, 16.743], [2.725, 3.756, 24.597], [3.268, 4.845, 16.607], [9.414, 0.257, 23.07], [4.286, 0.402, 20.822], [8.276, 0.419, 19.112], [8.796, 7.796, 16.661], [4.164, 0.257, 23.071], [5.532, 0.261, 24.544], [0.33, 5.511, 22.589], [8.301, 2.007, 22.782], [5.532, 7.26, 24.547], [0.395, 8.816, 20.39], [0.329, 9.01, 22.588], [6.872, 6.986, 20.326], [0.622, 9.12, 15.418], [6.829, 5.505, 24.173], [5.579, 9.01, 22.589], [4.454, 7.25, 20.988], [6.841, 0.272, 20.637], [7.975, 3.755, 24.596], [0.414, 2.212, 20.477], [2.474, 7.432, 17.37], [1.492, 3.975, 19.953], [8.956, 3.643, 17.218], [2.997, 6.402, 16.0], [8.511, 0.103, 14.511], [1.429, 10.195, 14.38], [1.681, 6.586, 15.063], [2.987, 3.731, 18.478], [4.23, 2.193, 18.876], [10.478, 3.937, 16.551], [6.747, 5.097, 18.674], [6.024, 6.655, 15.145], [3.345, 0.095, 17.586], [6.036, 5.103, 14.283], [9.13, 1.878, 13.984], [4.297, 0.299, 16.063], [7.031, 2.04, 18.852], [10.277, 3.471, 14.95], [4.596, 1.835, 15.871], [3.28, 0.261, 19.332], [1.334, 3.163, 17.38], [6.933, 7.846, 14.452], [7.524, 3.01, 14.218], [6.888, 3.724, 20.778], [0.686, 1.135, 14.532], [3.133, 10.292, 14.772], [5.775, 9.917, 16.074]]}, "structure_after_r2SCAN": {"cell_angstrom": [10.5, 10.5, 30.0], "elements": "O Si Si O O Si Si O O Si O O Si O O O O O Si O O O O O O O O O Si O O Si O O O Si Si O O O Si O O O Si O O Si O O Si Si Si O Si O O O O Si O O Si Si Si O Si Si O O O O O O Hf O Hf Hf O O O O Hf Hf O Hf O O O O O O Hf Hf O O Hf Hf O O Hf O O Hf Hf O O O O Hf Hf O O Hf O O Hf O O O O O Hf O O Hf O Hf O Hf O O O O Hf O O O Hf O O O O Hf O O O V O V O Zr O V O V O O Zr V O O O V O O O O O O O", "tags": "011101000001011010001111010101010000000011110111101000111001010111011001112211222121221112221211221122122221111211211122121212111222221211221121111111111111111111111111111", "positions_angstrom": [[0.079, 10.281, 7.755], [6.336, 3.857, 13.256], [6.971, 5.704, 10.983], [1.023, 3.617, 9.87], [1.404, 2.57, 7.551], [6.878, 3.301, 9.234], [5.028, 10.358, 7.119], [2.867, 2.865, 5.441], [10.083, 4.404, 7.775], [9.795, 4.608, 6.163], [2.537, 8.238, 8.523], [8.261, 2.826, 10.001], [1.362, 2.436, 5.93], [9.066, 8.92, 11.876], [4.649, 0.542, 11.125], [9.0, 10.304, 5.596], [7.953, 6.954, 10.653], [5.268, 10.115, 8.698], [1.043, 3.939, 8.351], [8.203, 4.44, 5.812], [8.664, 9.154, 9.281], [5.614, 6.39, 11.525], [0.135, 2.529, 11.841], [0.697, 8.8, 10.315], [4.459, 1.349, 6.816], [0.89, 9.677, 12.811], [0.972, 0.906, 5.539], [4.335, 8.397, 10.425], [0.024, 10.211, 6.118], [1.584, 4.654, 12.171], [4.045, 9.175, 6.586], [4.598, 2.181, 11.162], [6.815, 3.069, 7.595], [0.403, 8.743, 5.596], [2.076, 5.134, 7.956], [9.358, 0.05, 8.807], [3.682, 5.298, 8.178], [0.218, 3.483, 5.403], [10.279, 6.094, 5.713], [7.656, 1.917, 5.476], [4.234, 6.84, 10.859], [0.469, 7.13, 12.412], [7.322, 4.656, 12.189], [2.979, 2.552, 11.226], [0.621, 7.326, 6.336], [3.945, 5.664, 9.742], [5.234, 2.966, 12.436], [5.205, 9.758, 10.28], [6.654, 9.363, 10.886], [2.228, 7.192, 6.126], [0.145, 8.621, 11.84], [4.264, 2.882, 6.287], [7.805, 0.562, 6.341], [8.265, 0.832, 7.886], [9.279, 2.011, 11.011], [5.524, 2.619, 9.875], [6.803, 4.894, 9.583], [6.435, 10.212, 6.337], [4.238, 3.925, 7.544], [1.577, 6.192, 11.696], [4.31, 6.599, 7.425], [1.264, 6.359, 10.101], [3.308, 7.849, 7.135], [1.512, 3.263, 11.344], [1.153, 7.71, 9.194], [9.904, 0.876, 10.05], [7.058, 3.302, 6.024], [8.04, 8.581, 10.665], [3.058, 6.782, 11.963], [5.545, 3.432, 5.408], [0.199, 7.421, 7.921], [8.419, 1.445, 12.229], [8.946, 6.959, 21.119], [0.884, 6.608, 20.375], [3.418, 3.384, 23.188], [-0.464, 3.386, 24.662], [5.359, 8.486, 20.592], [2.597, 7.134, 19.429], [4.833, 5.138, 22.705], [2.304, 5.133, 22.9], [1.978, -0.118, 24.71], [6.916, 8.533, 19.159], [6.082, 1.632, 24.288], [-0.532, 5.205, 20.603], [7.555, 5.134, 22.9], [6.082, 8.632, 24.288], [-0.444, 5.347, 17.089], [-0.598, 8.18, 18.593], [5.832, 6.401, 16.832], [7.227, 6.882, 24.712], [4.787, 3.386, 24.66], [4.831, 1.636, 22.702], [4.943, 1.71, 20.534], [0.833, 8.631, 24.289], [4.026, 8.561, 19.157], [8.862, 3.443, 21.071], [0.832, 5.132, 24.29], [3.419, 6.884, 23.189], [8.519, 5.273, 19.196], [1.197, 0.919, 19.72], [0.832, 1.633, 24.288], [-0.463, -0.114, 24.661], [3.229, 5.183, 19.192], [8.67, 3.383, 23.188], [8.669, 6.885, 23.188], [-0.464, 6.888, 24.664], [-0.418, 1.637, 22.704], [8.834, 1.709, 19.235], [9.152, -0.233, 20.852], [7.077, 6.555, 18.528], [4.861, 4.982, 20.534], [2.305, 8.632, 22.9], [3.675, 6.744, 15.208], [7.46, 3.368, 19.254], [7.228, -0.118, 24.71], [7.851, -0.191, 17.354], [7.153, 9.213, 15.933], [3.62, 3.354, 21.082], [1.977, 6.88, 24.712], [2.304, 1.635, 22.899], [1.624, 8.985, 20.022], [7.554, 8.634, 22.9], [-0.35, 7.332, 16.815], [1.978, 3.382, 24.713], [2.552, 4.493, 16.769], [8.668, -0.116, 23.187], [3.536, 0.049, 20.96], [7.564, 0.061, 19.244], [8.165, 7.521, 16.709], [3.418, -0.116, 23.187], [4.786, -0.112, 24.661], [-0.416, 5.138, 22.705], [7.555, 1.634, 22.898], [4.786, 6.887, 24.663], [-0.339, 8.439, 20.503], [-0.417, 8.637, 22.704], [6.164, 6.614, 20.431], [0.076, 8.796, 15.442], [6.083, 5.132, 24.289], [4.833, 8.636, 22.705], [3.736, 6.876, 21.109], [6.108, -0.098, 20.763], [7.228, 3.382, 24.712], [-0.335, 1.856, 20.595], [1.837, 7.102, 17.476], [0.762, 3.611, 20.105], [8.284, 3.313, 17.313], [2.324, 6.038, 16.125], [7.904, -0.099, 14.619], [0.933, 9.949, 14.536], [0.992, 6.214, 15.202], [2.287, 3.377, 18.651], [3.507, 1.809, 19.026], [9.832, 3.663, 16.732], [6.013, 4.759, 18.77], [5.401, 6.424, 15.199], [2.685, -0.258, 17.744], [5.625, 4.979, 14.228], [8.668, 1.647, 14.166], [3.706, 0.055, 16.289], [6.3, 1.668, 18.964], [9.775, 3.259, 15.107], [3.923, 1.613, 16.154], [2.536, -0.084, 19.474], [0.628, 2.829, 17.571], [6.228, 7.707, 14.572], [7.156, 2.908, 14.233], [6.153, 3.366, 20.875], [0.158, 0.873, 14.752], [2.614, 10.004, 14.98], [5.208, 9.73, 16.269]]}, "run_times": ["melt and quench of 2 cells with the learned potential PET-MAD, 64 runs (171 atoms): 2,370 to 6,006 s each on 4 vCPUs (AMD EPYC, Intel Xeon).", "r²SCAN relaxation, 128 runs (171 atoms): 114 to 1,258 s each on 16 vCPUs (AMD EPYC, Intel Xeon).", "HSE06 single point, 3 runs (171 atoms): 1,173 to 1,382 s each on 16 vCPUs (Intel Xeon)."]}